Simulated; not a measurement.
{"formula": "CsK2AgCl4", "space_group": "Cmcm", "property": "refractive index and optical absorption", "method": {"name": "r²SCAN+rVV10 by independent particles, moved to HSE06's gap, without excitons, local fields, phonons or spin–orbit coupling", "program": "dft", "known_error": "In our tests on 54 crystals with direct gaps over 1.2 eV, it missed the refractive index measured below the gap by 3% on average, while Abbe numbers were about a quarter too high, and absorption near the edge was often only half the measured."}, "notes": ["The onsets rest on HSE06's gap, which is too narrow in such halides, and leave out excitons, which lower a real edge and so take back part of that error. In our tests on five, that gap lay from 1.5 eV under the measured edge of absorption to 0.3 above it.", "The remaining notes are on the crystal's structure and ground state.", "r²SCAN+rVV10 puts Cu's and Ag's filled d levels too high, so such a compound's gap is typically 1 to 2 eV too narrow, and can close."], "caution": "Some of these results are doubtful; see the notes after them.", "values": {"refractive_index_at_long_wavelengths": 1.63, "electronic_permittivity": 2.65, "refractive_index_at_589_nm": 1.65, "refractive_index_at_589_nm_by_polarisation": {"along a": 1.66, "along b": 1.65, "along c": 1.64}, "birefringence_at_long_wavelengths": 0.021, "birefringence_at_589_nm": 0.024, "abbe_number": 42, "onset_of_direct_absorption_at_1_per_μm_eV": 4.85, "onset_above_band_gap_eV": 0.04, "onset_of_direct_absorption_at_10_per_μm_eV": 5.51, "direct_absorption_at_589_nm_per_μm": 0, "efficiency_of_an_ideal_solar_cell_0.5_μm_thick_by_direct_absorption_percent": 0.0}, "structure": {"cell": {"a": 4.437, "b": 15.002, "c": 15.053}, "sites": [["Cs", "4c", 0, 0.1145, 0.25], ["K", "8f", 0, 0.3703, 0.0515], ["Ag", "4c", 0, 0.8473, 0.25], ["Cl", "4a", 0, 0, 0], ["Cl", "4c", 0, 0.4364, 0.25], ["Cl", "8f", 0, 0.2617, 0.6189]], "relaxed_in": "r²SCAN+rVV10", "starting_structure": "a calculated one from the Alexandria database"}, "ground_state": {"method": "r²SCAN+rVV10", "program": "dft", "energy_above_hull_meV_per_atom": 21, "magnetic_order": "none"}, "notes_on_the_results": {"notes": ["Every transition is moved up by 1.02 eV, which makes the least direct gap 4.81 eV, as in HSE06. That is also its band gap.", "The transition across r²SCAN+rVV10's least direct gap, at Γ, is allowed: its Kane energy 2|p|²/m is 1.54 eV, as a mean over polarisations (3.5 along a, 0.00 along b and 1.1 along c). That is summed over the 2 transitions within about 0.03 eV of the lowest.", "Some polarisation reaches 1 per μm at 4.82 eV, and at 4.97 eV all of them do, a spread of 0.14 eV. By axis, it is first reached at 4.82 eV along a, 4.97 eV along b and 4.87 eV along c.", "Up to 12 eV, the mean ε₂, smoothed by 0.1 eV, has peaks of 0.64 at 5.6 eV and 3.2 at 9.0 eV.", "Spin–orbit coupling, which is left out, narrows the band gap by 0.07 eV, and may move the onsets by as much."]}, "run_times": {"this_property": ["HSE06 single point with band energies (16 atoms, 12 k-points, bands at 3 k-points): 22 s on 16 vCPUs (Intel Xeon).", "r²SCAN+rVV10 single point with independent-particle optics (16 atoms, 48 k-points, 24-point k-mesh for the optics, 161 bands, k·p interpolation between the k-points): 82 s on 4 vCPUs (AMD EPYC).", "r²SCAN+rVV10 single point with independent-particle optics (16 atoms, 48 k-points, 1 k-point for the optics, 42 empty bands): 46 s on 4 vCPUs (AMD EPYC).", "Together these used 14 vCPU-minutes."]}}